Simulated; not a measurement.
{"formula": "Zn2CrTa2O8", "space_group": "C2/c", "property": "effective masses", "method": {"name": "r²SCAN+U without spin–orbit coupling or phonons, as the bare bands' conductivity masses, averaged over each edge's carriers at 300 K", "program": "The DFT code and BoltzTraP2 26.3.1"}, "notes": ["A carrier's mass is the harmonic mean over directions.", "The distance to the next band is the least at one k-point, among the states within 0.1 eV of the edge.", "The moments are held in their order, which a real crystal may have lost at 300 K. Another order, even of nearly the same energy, can halve or double a heavy mass.", "Values are capped at 50 mₑ. A heavier mass is only rough, and the interpolation's noise can make it far too light.", "These masses can depend strongly on the U, and with the same U two codes differed by a quarter in one of our tests. Real carriers in such a crystal may hop as small polarons, which are left out.", "Coordinates of k are in the reciprocal axes of the conventional cell.", "The remaining notes are on the crystal's structure and ground state.", "In our tests on oxides, the gap in r²SCAN with a U missed measured ones by 0.5 eV on average, and was about as often too wide as too narrow.", "r²SCAN+U can choose the wrong magnetic order, or give one to a crystal that really has none."], "caution": "Some of these results are doubtful; see the notes after them.", "structure": {"cell": {"a": 19.23, "b": 5.931, "c": 5.204, "beta": 91.33}, "sites": [["Zn", "8f", 0.2205, 0.1525, 0.237], ["Cr", "4e", 0, 0.1457, 0.25], ["Ta", "8f", 0.1167, 0.3427, 0.7328], ["O", "8f", 0.0588, 0.1334, 0.5761], ["O", "8f", 0.072, 0.3864, 0.0639], ["O", "8f", 0.1812, 0.3977, 0.4358], ["O", "8f", 0.1932, 0.1452, 0.8647]], "relaxed_in": "r²SCAN+U (U = 1 eV on Cr)", "starting_structure": "a calculated one from the Materials Project"}, "values": {"electron_mass_mₑ": 4.2, "electron_masses_by_direction_mₑ": {"along b": 2.7, "along c": 3.7, "along a": 12}, "electron_density_of_states_mass_mₑ": 3.6, "effective_density_of_conduction_states_at_300_K_per_cm3": 1.7e+20, "conduction_bottom_at": "Γ", "distance_to_the_next_conduction_band_of_its_spin_eV": 0.28, "hole_mass_mₑ": 17, "hole_masses_by_direction_mₑ": {"along b": 7.3, "at 15° from [10−1]": 33, "at 30° from the normal to the ab plane": "over 50"}, "hole_density_of_states_mass_mₑ": 11, "effective_density_of_valence_states_at_300_K_per_cm3": 8.6e+20, "valence_top_at": "zone-boundary point k = (1, 0, 0)", "distance_to_the_next_valence_band_of_its_spin_eV": 1.13}, "ground_state": {"method": "r²SCAN+U", "program": "dft", "energy_above_hull_meV_per_atom": 76, "magnetic_order": "antiferromagnetic"}, "notes_on_the_results": {"notes": ["Holes, whose edge lies at the zone-boundary point k = (1, 0, 0): 7.34 mₑ along b, 33.4 at 15° from [10−1] and 160 at 30° from the normal to the ab plane, with a harmonic mean of 17.4. Their density-of-states mass, with all bands and valleys, is 10.6 mₑ. At the edge's own wavevector, the next band of its spin lies 1.30 eV lower. Among the states within 0.1 eV of the edge, that vertical distance falls to about 1.13 eV.", "HSE06 puts the conduction bottom at zone-boundary point k = (0, 0, 0.5), so the electrons' masses may differ from these.", "The gap of these bands, 1.00 eV, is well under HSE06's, 2.28, but HSE06 can overstate the gaps of such compounds, so either may be the nearer."], "on_the_method": {"known_error": "We have no test on magnets or on bands as narrow as its electrons' and holes', whose masses depend strongly on the functional and the U, and whose real carriers often hop as small polarons."}}, "run_times": {"this_property": ["r²SCAN+U single point with band energies, 4 runs (26 atoms, 128 k-points, spin-polarised): from 35 s (bands at 57 k-points) to 2.9 min (bands at 247 k-points) on 16 vCPUs, summing to 7.5 min.", "BoltzTraP2, band interpolation and Boltzmann transport (26 atoms, 6 bands, 272 irreducible k-points): 4 s on 4 vCPUs (AMD EPYC).", "Together these used 2.0 vCPU-hours."]}}